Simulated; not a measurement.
{"formula": "ZnIn2S4", "space_group": "Fd-3m", "property": "point defect", "of": {"defect": "Sm on In's site"}, "method": {"name": "r²SCAN supercell at one k-point, searched from several starting structures in PBEsol, corrected for its size, and set against HSE06's band edges, with the 4f electrons of Sm held in the core, as many as Sm³⁺ has", "program": "VASP 6.6.1, with our DFT code for the band edges and the permittivity, and pydefect 0.10.1 for the correction", "known_error": "This sort of defect wasn't checked systematically, but donors' levels deeper than 0.1 eV were 0.4 eV from measured ones on average, and anion vacancies' 0.6 eV; any level at which the 4f shell of Sm gains or loses an electron is missing, and so is any charge that needs one; formation energies were 0.5 eV off for Schottky and Frenkel pairs, nearly all in halides, and a like calculation of neutral oxygen vacancies was 0.8 eV off."}, "notes": ["The competing phases have Sm only as trivalent, so a real phase with another valence could raise the defect's least cost.", "The 4f electrons of Sm are held in the core, so any band edge, level or trapping that they would bring is left out.", "An electron that might trap itself beside it wasn't sought. Only the nearest neighbours are listed, so longer bonds may be left out.", "The remaining notes are on the crystal's structure and ground state.", "The gap in r²SCAN is typically 20 to 30% too narrow, by our tests."], "structure": {"origin_choice": 2, "cell": {"a": 10.641}, "sites": [["Zn", "8a", 0.125, 0.125, 0.125], ["In", "16d", 0.5, 0.5, 0.5], ["S", "32e", 0.254, 0.254, 0.254]], "relaxed_in": "r²SCAN", "starting_structure": "a calculated one from the Materials Project"}, "values": {"host_band_gap_eV": 2.36, "stable_charges": [0], "transition_levels": [], "formation_energy_with_fermi_level_at_valence_band_top_eV": {"+2": 1.38, "0": 0.86}, "formation_energy_with_fermi_level_in_mid_gap_eV": 0.86, "growth_for_these_energies": {"favours_the_defect": "most", "chemical_potentials_from_elements_at_0_K_eV": {"Sm": -4.52, "In": -0.38}, "in_equilibrium_with": ["solid In₂S₃ from the Materials Project", "solid Sm₃InS₆ from the Materials Project"]}}, "ground_state": {"method": "r²SCAN", "program": "our DFT code", "energy_above_hull_meV_per_atom": 0, "magnetic_order": "none"}, "notes_on_the_results": {"notes": ["Charges from +2 to −2 were calculated, in a supercell of 56 atoms whose images lie 10.6 Å apart. There, at one mean-value k-point, away from Γ, VASP relaxed 16 defect structures with PBEsol, and then, with r²SCAN, the best at each charge that the defect held. A relaxation stops, often at its first step in the second functional, once it is predicted to gain under 4 meV more in the first or 8 meV in the second, and that gain is counted. One that runs out of steps may have up to 50 meV left. The size correction (after Kumagai and Oba) uses a static permittivity of 13.0.", "Aligned by the mean electrostatic potential, HSE06's valence-band top lies 0.37 eV below r²SCAN's, and its conduction-band bottom 0.12 eV above r²SCAN's, whose gap is 1.87 eV with the supercell's settings. Unless it is said below, a deep level stays put while those edges move, so its depth changes by that edge's shift.", "The defect is neutral at every Fermi level, with no level in the gap. No positive state was found to be stable in the gap (though the crossing (+2/0) lies only 0.26 eV inside the valence band).", "At a charge of 0, it has 6 S at 2.77 Å, where In had 6 S at 2.62 Å.", "At a charge of +2 it or the atoms near it can rearrange, but the best such structure that was found misses being stable by 0.52 eV where it comes nearest: it has 6 S at 2.64 to 2.94 Å, where In had 6 S at 2.62 Å, and lies 0.7 Å off the site, and 2 S atoms have moved 0.7 to 0.8 Å off their sites, and two S have formed a bond of 2.17 Å."]}, "run_times": {"this_property": ["Our DFT code, r²SCAN single point (14 atoms, 3×3×3 k-mesh): 7 s on 4 vCPUs (Intel Xeon).", "Our DFT code, HSE06 single point with band energies (14 atoms, 3×3×3 k-mesh, bands at 1 k-point): 37 s on 16 vCPUs (Intel Xeon).", "Our DFT code, r²SCAN single point with band energies (14 atoms, 4×4×4 k-mesh, bands at 4 k-points): 8 s on 4 vCPUs (Intel Xeon).", "Our DFT code, r²SCAN DFPT Γ-point phonons, permittivity and Born charges with their ground state (14 atoms, 4×4×4 k-mesh, further k-points of its own for the field's response): 37 s on 16 vCPUs (AMD EPYC).", "pydefect, finite-size charge corrections, 16 runs: 2 to 5 s each on 4 vCPUs, summing to 45 s.", "Its runs, timed or not, include those on the perfect crystal, and any on an element, but not those behind its hull of competing phases."]}}